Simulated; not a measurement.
{"formula": "AgF2", "space_group": "Cmce", "property": "magnetic ordering temperature, exchange couplings and magnons", "method": {"name": "r²SCAN fit to collinear orders' energies, with a classical Monte Carlo", "program": "The DFT code and UppASD 6.0.2", "known_error": "Our tests had too few crystals with such spins to give its error."}, "notes": ["The couplings are from the energies of collinear orders, with the relaxed crystal held. 29 runs were made, in cells of up to 24 atoms. The k-meshes have 54 to 200 points.", "The magnons are from linear spin-wave theory without anisotropy.", "The Curie–Weiss temperature is much rougher than an ordering temperature, and can have the wrong sign where couplings compete.", "A coupling's neighbours are the number of such pairs that an atom of its first site has, on average.", "With the same couplings, quantum spins S would have mean-field and Curie–Weiss temperatures (S + 1)/S times as large as these classical ones.", "The remaining notes are on the crystal's structure and ground state.", "r²SCAN can choose the wrong magnetic order, or give one to a crystal that really has none."], "caution": "The crystal's structure or ground state is in some doubt; see the notes after the results.", "structure": {"cell": {"a": 5.654, "b": 5.721, "c": 5.174}, "sites": [["Ag", "4a", 0, 0, 0], ["F", "8e", 0.25, 0.1473, 0.25]], "relaxed_in": "r²SCAN", "starting_structure": "a calculated one from the Materials Project"}, "values": {"neel_temperature_K": 156, "mean_field_temperature_K": 279, "curie_weiss_temperature_K": -284, "model_keeps_the_order": true, "magnon_bandwidth_meV": 222, "fastest_magnon_speed_km_per_s": 73, "slowest_magnon_speed_km_per_s": 17, "mean_spins_with_what_they_induce_μB": {"Ag": 0.7}, "chief_couplings": [{"pair": "Ag–Ag", "distance_Å": 3.83, "neighbours": 4, "spins": "opposed", "J_meV": -18.2}, {"pair": "Ag–Ag", "distance_Å": 4.02, "neighbours": 4, "spins": "parallel", "J_meV": 0.6}, {"pair": "Ag–Ag", "distance_Å": 5.17, "neighbours": 2, "spins": "parallel", "J_meV": 0.9}, {"pair": "Ag–Ag", "distance_Å": 5.65, "neighbours": 2, "spins": "parallel", "J_meV": 0.6}, {"pair": "Ag–Ag", "distance_Å": 6.55, "neighbours": 4, "spins": "parallel", "J_meV": 0.9}, {"pair": "Ag–Ag", "distance_Å": 6.55, "neighbours": 4, "spins": "parallel", "J_meV": -0.8}, {"pair": "Ag–Ag", "distance_Å": 7.66, "neighbours": 4, "spins": "parallel", "J_meV": -1.7}]}, "measured": ["Measured on AgF2 (α, Pbca): Néel temperature 163 K (canted antiferromagnet).", "Measured on AgF2 (orthorhombic, Pbca): Néel temperature 163 K."], "ground_state": {"method": "r²SCAN", "program": "dft", "energy_above_hull_meV_per_atom": 0, "magnetic_order": "antiferromagnetic"}, "notes_on_the_results": {"notes": ["They are fitted to E = −Σ J e·e over pairs of unit vectors, so a positive J favours parallel spins. There are 13 couplings, out to 7.7 Å, which take in those of longer bonds. Of the couplings, 6 are too small to tell from none, and taken as none. The fit misses the energies by 0.55 meV per spin, where those energies span 76 meV per spin. Divalent silver is like divalent copper, for which KCuF₃ came out over four times too warm, and it has hardly been tested here.", "All of one atom's couplings add up to: Ag +72.2 meV. In such a sum each counts as positive where it favours this order. In the model, parallel spins lie 73 meV per spin above this order, with the structure held.", "In the model this order is stable against every small turn, so no spiral, canting or other order lies lower.", "The remaining notes are on the crystal's structure and ground state.", "The crystal's relaxation began in space group P2_1/c with 6 atoms in the primitive cell, and ended within 0.03 Å of the higher symmetry of space group Cmce.", "Without a U, the gap in r²SCAN of a compound with moments on an open d shell can be several times too narrow."]}, "run_times": {"this_property": ["r²SCAN single point, 12 runs (spin-polarised): from 8 s (6 atoms, 200 k-points) to 17 s (12 atoms, 100 k-points) on 4 vCPUs (AMD EPYC), summing to 2.5 min.", "r²SCAN single point, 17 runs (spin-polarised): from 6 s (12 atoms, 120 k-points) to 30 s (24 atoms, 64 k-points) on 16 vCPUs (AMD EPYC), summing to 3.9 min.", "UppASD, classical Heisenberg Monte Carlo temperature scan with the model's ground state and spin waves (2 spins and 24 couplings per cell, supercells of some thousands of spins): 29 s on 16 vCPUs (AMD EPYC).", "Together these used 80 vCPU-minutes."]}}